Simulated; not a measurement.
{"formula": "Sr2I3Br", "space_group": "C2/m", "property": "electric field gradients and quadrupole couplings", "method": {"name": "r²SCAN+rVV10", "program": "dft", "known_error": "In our tests on 74 crystals, 83 quadrupole couplings of various elements lay typically 10% from the measured ones, and within 25% four times in five, though small ones can be far off."}, "notes": ["The gradients are for atoms at rest. Vzz is the tensor's principal value of largest size. A coupling is the size of eQVzz/h, for the isotope's tabulated quadrupole moment Q (Stone, IAEA, INDC(NDS)-0833, 2021). A site's number counts its element's sites in the structure's order.", "Spin–orbit coupling is left out, which can move the gradients at and beside I. In our tests it moved some heavy elements' by next to nothing, and Bi's in Bi₂Se₃ by over half.", "The remaining notes are on the crystal's structure and ground state.", "The gap of a halide in r²SCAN+rVV10 is typically 25 to 35% too narrow, by our tests.", "With spin–orbit coupling a gap in r²SCAN+rVV10 is usually too narrow, so it needn't be nearer the real one than the gap without."], "caution": "Some of these results are doubtful; see the notes after them.", "structure": {"cell": {"a": 18.447, "b": 4.862, "c": 12.352, "beta": 116.01}, "sites": [["Sr", "4i", 0.112, 0, 0.4258], ["Sr", "4i", 0.357, 0, 0.1696], ["I", "4i", 0.1577, 0, 0.0188], ["I", "4i", 0.2796, 0, 0.3857], ["I", "4i", 0.4471, 0, 0.7732], ["Br", "4i", 0.0734, 0, 0.6546]], "relaxed_in": "r²SCAN+rVV10", "starting_structure": "a calculated one from the Alexandria database"}, "values": {"sites": {"Sr1": {"Vzz_1e21_V_per_m2": -1.01, "asymmetry": 0.94, "isotope": "87Sr", "quadrupole_coupling_size_MHz": 7.47, "highest_NQR_line_MHz": 1.15}, "Sr2": {"Vzz_1e21_V_per_m2": 1.5, "asymmetry": 0.32, "isotope": "87Sr", "quadrupole_coupling_size_MHz": 11.1, "highest_NQR_line_MHz": 1.83}, "I1": {"Vzz_1e21_V_per_m2": -4.31, "asymmetry": 0.65, "isotope": "127I", "quadrupole_coupling_size_MHz": 71.6, "highest_NQR_line_MHz": 20.1}, "I2": {"Vzz_1e21_V_per_m2": 3.97, "asymmetry": 0.29, "isotope": "127I", "quadrupole_coupling_size_MHz": 66.0, "highest_NQR_line_MHz": 19.5}, "I3": {"Vzz_1e21_V_per_m2": -2.93, "asymmetry": 0.48, "isotope": "127I", "quadrupole_coupling_size_MHz": 48.8, "highest_NQR_line_MHz": 14.1}, "Br": {"Vzz_1e21_V_per_m2": -1.86, "asymmetry": 0.33, "Vzz_axis": "at 32° to its shortest bond (to Sr)", "isotope": "79Br", "quadrupole_coupling_size_MHz": 13.9, "highest_NQR_line_MHz": 7.07}}}, "ground_state": {"method": "r²SCAN+rVV10", "program": "dft", "energy_above_hull_meV_per_atom": 25, "magnetic_order": "none"}, "notes_on_the_results": {"notes": ["By Löwdin's projections, Br's p orbital along the axis of Vzz holds 1.82 electrons, and the two across it 1.81 each on average. These counts move charge from anions to cations, so they compare only between sites with like neighbours, and to about 0.03 electron. In our tests an imbalance of under 0.2 electron followed the gradient poorly.", "Where the asymmetry is near 1, Vzz's sign and axis say little."]}, "run_times": {"this_property": ["r²SCAN+rVV10 single point with electric field gradients (12 atoms, 96 k-points): 15 s on 16 vCPUs (AMD EPYC).", "r²SCAN+rVV10 single point (12 atoms, 96 k-points): 24 s on 16 vCPUs (AMD EPYC).", "Together these used 10 vCPU-minutes."]}}